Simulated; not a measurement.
{"formula": "Ba2MgGe2O7", "space_group": "P-42_1m", "property": "thermal expansion", "method": {"name": "the quasi-harmonic approximation to first order (Grüneisen's relation), by finite displacements in r²SCAN", "program": "The DFT code for the forces and stresses, with our own scripts for the phonons and their sums", "known_error": "In our test of r²SCAN on 31 insulators without moments, mostly simple and all bonded in three dimensions, the mean coefficient near 300 K was typically 9% from the measured one, and nine in ten were within 20%, while the seven whose axes were compared, all uniaxial, were typically 1 × 10⁻⁶/K off along an axis and 4 at worst, which a crystal that expands more may exceed."}, "notes": ["The phonons are frozen waves at 2 special wavevectors, in supercells of up to 48 atoms, with the crystal pulled and pushed by up to 0.8%.", "The modes and the stiffness are kept as at 0 K, so above 300 K a real crystal's coefficient usually rises further than these do.", "The full quasi-harmonic approximation, which lets the crystal soften as it swells and here, as a simplification, takes each frequency as a straight line in the strain, tends to overshoot in insulators.", "The listed modes are at the volume of 0 K, and their Grüneisen parameters are for pressure from all sides. A single mode's is less sure than a group's, above all at a low frequency.", "Left out are defects, melting and other changes of phase, and any anharmonicity beyond the modes' shift with strain.", "A mean coefficient is over the directions, and at one temperature unless a range is named. The bulk moduli are Reuss's bound. Those at 0 and 300 K are the static lattice's at those temperatures' volumes, so they have only the softening that comes from swelling. The modes are grouped by frequency, and their Grüneisen parameters are weighted by heat capacity. Those, the thermal pressures and any compliances are at the volume of 0 K with zero-point motion, and the mean coefficient is the thermal pressure over three times the modulus there.", "The remaining notes are on the crystal's structure and ground state.", "The gap in r²SCAN is typically 20 to 30% too narrow, by our tests."], "structure": {"cell": {"a": 8.388, "c": 5.562}, "sites": [["Ba", "4e", 0.1651, 0.6651, 0.4911], ["Mg", "2a", 0, 0, 0], ["Ge", "4e", 0.3589, 0.8589, 0.0421], ["O", "2c", 0, 0.5, 0.8394], ["O", "4e", 0.3612, 0.8612, 0.7315], ["O", "8f", 0.0792, 0.1829, 0.8142]], "relaxed_in": "r²SCAN", "starting_structure": "a calculated one from the Materials Project"}, "values": {"mean_linear_expansion_at_300_K_1e-6_per_K": 8.5, "expansion_by_axis_at_300_K_1e-6_per_K": {"a": 7.0, "b": 7.0, "c": 11.4}, "thermal_pressure_by_axis_at_300_K_MPa_per_K": {"a": 1.9, "b": 1.9, "c": 2.1}, "compliances_at_0_K_per_TPa": {"S11 + S12": 7.25, "S13": -3.24, "S33": 11.1}, "mean_linear_expansion_by_temperature_1e-6_per_K": {"100 K": 4.9, "200 K": 7.3, "300 K": 8.5, "400 K": 9.1, "500 K": 9.5, "700 K": 9.9, "1000 K": 10.1, "1300 K": 10.2}, "mean_linear_expansion_from_300_to_1000_K_1e-6_per_K": 9.6, "fully_quasi_harmonic_expansion_at_300_K_1e-6_per_K": 8.7, "mean_gruneisen_parameter_at_300_K": 1.03, "mean_frequency_by_third_of_the_modes_cm-1": {"lowest": 108, "middle": 284, "highest": 642}, "gruneisen_parameter_by_third_of_the_modes": {"lowest": 1.4, "middle": 0.7, "highest": 0.9}, "part_of_mean_expansion_by_third_of_the_modes_1e-6_per_K": {"lowest": 4.7, "middle": 2.1, "highest": 1.6}, "thermal_pressure_at_300_K_MPa_per_K": 2.0, "zero_point_swelling_percent_of_volume": 0.65, "volume_at_300_K_Å3_per_atom": 16.49, "density_at_300_K_g_per_cm3": 4.67, "static_bulk_modulus_GPa": 81, "bulk_modulus_at_0_K_GPa": 79, "bulk_modulus_at_300_K_GPa": 78, "heat_capacity_at_constant_pressure_at_300_K_J_per_K_mol_atoms": 19.4, "specific_heat_at_300_K_J_per_g_K": 0.419, "calculated_wavevectors": [{"at": "X", "percent_of_zone": 50.0, "modes_as_cm-1_and_gruneisen_parameter": [[48, 2.2], [48, 2.2], [52, 0.5], [52, 0.5], [76, 2.0], [76, 2.0], [81, 2.0], [81, 2.0], [88, 1.5], [88, 1.5], [102, 1.2], [102, 1.2], [114, 1.5], [114, 1.5], [128, 1.1], [128, 1.1], [140, 1.5], [140, 1.5], [149, 1.4], [149, 1.4], [153, 0.8], [153, 0.8], [169, 1.6], [169, 1.6], [197, 0.99], [197, 0.99], [212, 0.97], [212, 0.97], [218, 0.73], [218, 0.73], [222, 0.7], [222, 0.7], [243, 0.49], [243, 0.49], [253, 1.1], [253, 1.1], [272, 0.73], [272, 0.73], [317, 0.42], [317, 0.42], [327, 0.39], [327, 0.39], [356, 0.31], [356, 0.31], [401, 0.74], [401, 0.74], [407, 0.69], [407, 0.69], [436, 0.99], [436, 0.99], [457, 1.47], [457, 1.47], [475, 1.01], [475, 1.01], [496, 1.23], [496, 1.23], [500, 0.97], [500, 0.97], [708, 0.69], [708, 0.69], [719, 0.62], [719, 0.62], [751, 0.6], [751, 0.6], [760, 0.57], [760, 0.57], [771, 0.57], [771, 0.57], [773, 0.55], [773, 0.55], [844, 0.89], [844, 0.89]]}, {"at": "R", "percent_of_zone": 50.0, "modes_as_cm-1_and_gruneisen_parameter": [[62, 0.8], [62, 0.8], [72, 0.2], [72, 0.2], [74, 1.4], [74, 1.4], [86, 1.3], [86, 1.3], [92, 0.9], [92, 0.9], [101, 1.6], [101, 1.6], [105, 1.2], [105, 1.2], [106, 1.3], [106, 1.3], [126, 1.5], [126, 1.5], [142, 1.6], [142, 1.6], [152, 1.7], [152, 1.7], [166, 1.7], [166, 1.7], [194, 0.79], [194, 0.79], [201, 1.51], [201, 1.51], [215, 0.66], [215, 0.66], [224, 0.61], [224, 0.61], [239, 0.7], [239, 0.7], [268, 1.17], [268, 1.17], [283, 0.63], [283, 0.63], [316, 0.43], [316, 0.43], [324, 0.5], [324, 0.5], [360, 0.36], [360, 0.36], [368, 0.36], [368, 0.36], [391, 0.36], [391, 0.36], [437, 1.18], [437, 1.18], [463, 1.6], [463, 1.6], [471, 0.96], [471, 0.96], [486, 1.28], [486, 1.28], [527, 0.97], [527, 0.97], [706, 0.73], [706, 0.73], [722, 0.61], [722, 0.61], [740, 0.58], [740, 0.58], [766, 0.56], [766, 0.56], [769, 0.58], [769, 0.58], [793, 0.56], [793, 0.56], [835, 0.88], [835, 0.88]]}]}, "ground_state": {"method": "r²SCAN", "program": "dft", "energy_above_hull_meV_per_atom": 0, "magnetic_order": "none"}, "notes_on_the_results": {"notes": ["As a check, another set that samples the zone more coarsely (2 special wavevectors, in supercells of up to 48 atoms) gives a mean coefficient of 8.4 × 10⁻⁶/K and a mean Grüneisen parameter of 1.02, both at 300 K. Along an axis the two sets' coefficients differ by up to 0.2 × 10⁻⁶/K. Both sets were chosen by the learned potentials PET-OMAD and PET-MAD, which give 9.0 and 8.7 × 10⁻⁶/K for the mean coefficient at 300 K, on structures that the potentials relaxed and DFT didn't.", "In the coarser set of wavevectors, the Grüneisen parameters of the groups of modes differ by up to 0.02, and their mean frequencies by up to 1%.", "No mode at these wavevectors has a negative Grüneisen parameter.", "In DFT the crystal has no imaginary mode at the wavevectors that were calculated for these numbers, near the volume that zero-point motion gives it. It is stable throughout the zone in the learned potentials PET-OMAD, PET-MAD and PET-OMat, on structures that the potentials relaxed and DFT didn't.", "A separate calculation of its harmonic spectrum, by frozen waves, found no imaginary mode at its own wavevectors."]}, "run_times": {"this_property": ["The learned potential PET-OMAD, relaxation, and quasi-harmonic phonons in supercells (24-atom unit cell): 8.3 min on 4 vCPUs (AMD EPYC).", "The learned potential PET-MAD, relaxation, and quasi-harmonic phonons in supercells (24-atom unit cell): 5.2 min on 4 vCPUs (Intel Xeon).", "The learned potential PET-OMat, relaxation, and quasi-harmonic phonons in supercells (24-atom unit cell): 3.9 min on 4 vCPUs (Intel Xeon).", "r²SCAN single point, 30 runs (24 atoms, 54 k-points): 16 to 43 s each on 4 vCPUs, summing to 15 min.", "r²SCAN single point, 232 runs (48 atoms): from 8 s (12 k-points) to 70 s (18 k-points) on 16 vCPUs, summing to 87 min.", "Together these used 26 vCPU-hours."]}}